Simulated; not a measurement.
{"formula": "Ra3Ge2B6O16", "space_group": "P-1", "property": "electric field gradients and quadrupole couplings", "method": {"name": "r²SCAN", "program": "dft", "known_error": "In our tests on 74 crystals, 83 quadrupole couplings of various elements lay typically 10% from the measured ones, and within 25% four times in five, though small ones can be far off."}, "notes": ["The gradients are for atoms at rest. Vzz is the tensor's principal value of largest size. A coupling is the size of eQVzz/h, for the isotope's tabulated quadrupole moment Q (Stone, IAEA, INDC(NDS)-0833, 2021). A site's number counts its element's sites in the structure's order.", "We haven't compared a gradient at Ra1 and Ra2 with measurement, so the known error doesn't cover it.", "The values leave out spin–orbit coupling.", "The remaining notes are on the crystal's structure and ground state.", "Nearly all the compounds of Ra from which the hull is built are copies of like elements' compounds, so a missing competing phase is likelier than usual.", "The gap in r²SCAN is typically 20 to 30% too narrow, by our tests."], "caution": "Some of these results are doubtful; see the notes after them.", "structure": {"cell": {"a": 5.152, "b": 7.794, "c": 8.748, "alpha": 77.66, "beta": 77.56, "gamma": 87.91}, "sites": [["Ra", "1a", 0, 0, 0], ["Ra", "2i", 0.1233, 0.5747, 0.7344], ["Ge", "2i", 0.26, 0.1657, 0.561], ["B", "2i", 0.3206, 0.7646, 0.2912], ["B", "2i", 0.4685, 0.2997, 0.9777], ["B", "2i", 0.4752, 0.0944, 0.2508], ["O", "2i", 0.0387, 0.7284, 0.3826], ["O", "2i", 0.2071, 0.3237, 0.9958], ["O", "2i", 0.2768, 0.1796, 0.3576], ["O", "2i", 0.2868, 0.954, 0.6735], ["O", "2i", 0.3552, 0.6515, 0.172], ["O", "2i", 0.3736, 0.9456, 0.2069], ["O", "2i", 0.4108, 0.7752, 0.8956], ["O", "2i", 0.4941, 0.7028, 0.4081]], "relaxed_in": "r²SCAN", "starting_structure": "a guess, made by putting other elements into another crystal's structure, with its cell estimated from like compounds, by learned potentials and a fit to DFT's volumes"}, "values": {"sites": {"Ra1": {"Vzz_1e21_V_per_m2": 39.0, "asymmetry": 0.58}, "Ra2": {"Vzz_1e21_V_per_m2": 13.7, "asymmetry": 0.61}, "Ge": {"Vzz_1e21_V_per_m2": -3.58, "asymmetry": 0.47, "isotope": "73Ge", "quadrupole_coupling_size_MHz": 17.0, "highest_NQR_line_MHz": 2.78}, "B1": {"Vzz_1e21_V_per_m2": -0.31, "asymmetry": 0.89, "Vzz_axis": "at 32° to its shortest bond (to O)", "isotope": "11B", "quadrupole_coupling_size_MHz": 0.304, "highest_NQR_line_MHz": 0.171}, "B2": {"Vzz_1e21_V_per_m2": 2.74, "asymmetry": 0.37, "Vzz_axis": "at 88° to its shortest bond (to O)", "isotope": "11B", "quadrupole_coupling_size_MHz": 2.69, "highest_NQR_line_MHz": 1.37}, "B3": {"Vzz_1e21_V_per_m2": 0.46, "asymmetry": 0.89, "Vzz_axis": "towards a neighbouring O", "isotope": "11B", "quadrupole_coupling_size_MHz": 0.447, "highest_NQR_line_MHz": 0.252}, "O1": {"Vzz_1e21_V_per_m2": 11.7, "asymmetry": 0.39, "isotope": "17O", "quadrupole_coupling_size_MHz": 7.24, "highest_NQR_line_MHz": 2.11}, "O2": {"Vzz_1e21_V_per_m2": -6.57, "asymmetry": 0.21, "isotope": "17O", "quadrupole_coupling_size_MHz": 4.07, "highest_NQR_line_MHz": 1.21}, "O3": {"Vzz_1e21_V_per_m2": 10.8, "asymmetry": 0.49, "isotope": "17O", "quadrupole_coupling_size_MHz": 6.69, "highest_NQR_line_MHz": 1.92}, "O4": {"Vzz_1e21_V_per_m2": 10.2, "asymmetry": 0.5, "isotope": "17O", "quadrupole_coupling_size_MHz": 6.33, "highest_NQR_line_MHz": 1.82}, "O5": {"Vzz_1e21_V_per_m2": 9.58, "asymmetry": 0.88, "isotope": "17O", "quadrupole_coupling_size_MHz": 5.93, "highest_NQR_line_MHz": 1.6}, "O6": {"Vzz_1e21_V_per_m2": 10.1, "asymmetry": 0.38, "isotope": "17O", "quadrupole_coupling_size_MHz": 6.26, "highest_NQR_line_MHz": 1.83}, "O7": {"Vzz_1e21_V_per_m2": 9.15, "asymmetry": 0.48, "isotope": "17O", "quadrupole_coupling_size_MHz": 5.67, "highest_NQR_line_MHz": 1.63}, "O8": {"Vzz_1e21_V_per_m2": 10.5, "asymmetry": 0.49, "isotope": "17O", "quadrupole_coupling_size_MHz": 6.52, "highest_NQR_line_MHz": 1.88}}}, "ground_state": {"method": "r²SCAN", "program": "dft", "energy_above_hull_meV_per_atom": 0, "magnetic_order": "none"}, "notes_on_the_results": {"notes": ["By Löwdin's projections, B1's p orbital along the axis of Vzz holds 0.59 electrons, and the two across it 0.59 each on average; B2's p orbital along the axis of Vzz holds 0.50 electrons, and the two across it 0.64 each on average; B3's p orbital along the axis of Vzz holds 0.57 electrons, and the two across it 0.60 each on average. These counts move charge from anions to cations, so they compare only between sites with like neighbours, and to about 0.03 electron. In our tests an imbalance of under 0.2 electron followed the gradient poorly.", "Where the asymmetry is near 1, Vzz's sign and axis say little."]}, "run_times": {"this_property": ["r²SCAN single point with electric field gradients (27 atoms, 128 k-points): 22 s on 16 vCPUs (AMD EPYC).", "r²SCAN single point (27 atoms, 128 k-points): 40 s on 16 vCPUs (Intel Xeon).", "Together these used 17 vCPU-minutes."]}}